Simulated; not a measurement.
{"series": "the step H in the O vacancy → the vacancy + H on a nearby anion, in a cell of charge +1, at the O vacancy of monoclinic HfO₂ in a stack of monoclinic HfO₂(001) on amorphous SiO₂, by its depth at interface 2, monoclinic HfO₂(001) over amorphous SiO₂", "what_changes": "its depth, and with it the local bonds and strain, which differ from site to site", "about": "These values are gathered from the members' own records, and the series may have further members that aren't given here. A pair of members is compared in the methods that have both. The methods disagree on it if two put it in opposite orders, each by more than any stated margin, and it's otherwise too close to tell if one is within that margin. Signs are counted likewise. A percentage is null where the mean size is within the margin. Agreement between methods doesn't show that they're right.", "quantities": [{"quantity": "the barrier from the start, in eV", "methods_and_checks": ["Plane-wave PAW DFT, with waves that fade out about a cutoff of 510 eV and end at 561, the one k-point (¼, ¼, ¼) and 0.01 eV of Gaussian smearing. A learned potential proposed each route, and r²SCAN and HSE06 each relaxed its ends and its elastic band, unless a member's note says otherwise. The other hybrids are single points on HSE06's path, and the other functionals on r²SCAN's. Each member has its own lowest route, so the partner atoms can differ, as well as what the series changes. A route has a start and an end. Each is this route's own local minimum, with the reactants or the products side by side, and their lowest form can lie well under it. Against 10 measured activation energies of H₂'s reaction with dangling bonds and of the H's loss, with zero-point terms, HSE06 was 0.35 eV off on average (16% of their size). That missed our marks, but beat predicting no change between like cases. The others' mean misses were: HISS 0.36 eV (17%), r²SCAN 0.39 eV (18%). At the Si and Ge of a channel, its barriers counted from H₂ in the gas were on average 0.33 eV too low (21%), and its energies to free an H atom 0.48 eV too high (18%). Some of the measured barriers count from H₂ dissolved in the oxide, which could move that first error by 0.1 eV (6%) either way. Those are all in Si, SiGe, SiC or SiO₂, and no other material's, passivant's or step's energy was checked."], "members": [{"member": "at a depth of 0.8 Å (O131, which was bonded to two Hf)", "note": "The two paths differ in whether Hf4–O137 changes, so some of the functionals' spread may come from that.", "HSE06": 2.37, "HISS": 2.55, "r²SCAN": 2.38}, {"member": "at a depth of 1.7 Å (O126, which was bonded to three Hf)", "HSE06": 2.75, "HISS": 2.93, "r²SCAN": 2.79}, {"member": "at a depth of 2.6 Å (O120, which was bonded to four Hf)", "HSE06": 3.42, "HISS": 3.66, "r²SCAN": 3.47}, {"member": "at a depth of 5.9 Å (O51, which was bonded to three Hf)", "note": "In HSE06 and r²SCAN the end lies under 0.03 eV below the top, and so is hardly a minimum. In r²SCAN another route's end, with the products placed otherwise, lies 0.24 eV under this one's, so the barrier from there is that much higher.", "HSE06": 3.23, "HISS": 3.39, "r²SCAN": 3.35}], "agreement": {"margin": 0.05, "all methods": {"on_each_member's_sign": {"agree": 4, "disagree": 0}, "on_each_pair's_order": {"agree": 6, "disagree": 0}}, "HISS against HSE06": {"on_each_member's_sign": {"agree": 4, "disagree": 0}, "on_each_pair's_order": {"agree": 6, "disagree": 0}, "mean_difference": 0.19, "mean_absolute_difference_as_percent_of_the_mean_size": 6.5, "mean_absolute_difference_in_changes_between_members_as_percent_of_their_mean_size": 6.6}, "r²SCAN against HSE06": {"on_each_member's_sign": {"agree": 4, "disagree": 0}, "on_each_pair's_order": {"agree": 6, "disagree": 0}, "mean_difference": 0.055, "mean_absolute_difference_as_percent_of_the_mean_size": 1.9, "mean_absolute_difference_in_changes_between_members_as_percent_of_their_mean_size": 9.4}}}, {"quantity": "the reverse barrier, in eV", "methods_and_checks": ["Plane-wave PAW DFT, with waves that fade out about a cutoff of 510 eV and end at 561, the one k-point (¼, ¼, ¼) and 0.01 eV of Gaussian smearing. A learned potential proposed each route, and r²SCAN and HSE06 each relaxed its ends and its elastic band, unless a member's note says otherwise. The other hybrids are single points on HSE06's path, and the other functionals on r²SCAN's. Each member has its own lowest route, so the partner atoms can differ, as well as what the series changes. A route has a start and an end. Each is this route's own local minimum, with the reactants or the products side by side, and their lowest form can lie well under it. Against 10 measured activation energies of H₂'s reaction with dangling bonds and of the H's loss, with zero-point terms, HSE06 was 0.35 eV off on average (16% of their size). That missed our marks, but beat predicting no change between like cases. The others' mean misses were: HISS 0.36 eV (17%), r²SCAN 0.39 eV (18%). At the Si and Ge of a channel, its barriers counted from H₂ in the gas were on average 0.33 eV too low (21%), and its energies to free an H atom 0.48 eV too high (18%). Some of the measured barriers count from H₂ dissolved in the oxide, which could move that first error by 0.1 eV (6%) either way. Those are all in Si, SiGe, SiC or SiO₂, and no other material's, passivant's or step's energy was checked."], "members": [{"member": "at a depth of 0.8 Å (O131, which was bonded to two Hf)", "note": "The two paths differ in whether Hf4–O137 changes, so some of the functionals' spread may come from that.", "HSE06": 0.39, "HISS": 0.54, "r²SCAN": 0.3}, {"member": "at a depth of 1.7 Å (O126, which was bonded to three Hf)", "HSE06": 0.83, "HISS": 0.97, "r²SCAN": 0.71}, {"member": "at a depth of 2.6 Å (O120, which was bonded to four Hf)", "HSE06": 0.42, "HISS": 0.51, "r²SCAN": 0.35}, {"member": "at a depth of 5.9 Å (O51, which was bonded to three Hf)", "note": "In HSE06 and r²SCAN the end lies under 0.03 eV below the top, and so is hardly a minimum. In r²SCAN another route's end, with the products placed otherwise, lies 0.24 eV under this one's, so the barrier from there is that much higher.", "HSE06": 0.01, "HISS": 0.03, "r²SCAN": 0.01}], "agreement": {"margin": 0.05, "all methods": {"on_each_member's_sign": {"agree": 3, "disagree": 0, "too_close_to_tell": 1}, "on_each_pair's_order": {"agree": 5, "disagree": 0, "too_close_to_tell": 1}}, "HISS against HSE06": {"on_each_member's_sign": {"agree": 3, "disagree": 0, "too_close_to_tell": 1}, "on_each_pair's_order": {"agree": 5, "disagree": 0, "too_close_to_tell": 1}, "mean_difference": 0.1, "mean_absolute_difference_as_percent_of_the_mean_size": 24.2, "mean_absolute_difference_in_changes_between_members_as_percent_of_their_mean_size": 17.7}, "r²SCAN against HSE06": {"on_each_member's_sign": {"agree": 3, "disagree": 0, "too_close_to_tell": 1}, "on_each_pair's_order": {"agree": 5, "disagree": 0, "too_close_to_tell": 1}, "mean_difference": -0.07, "mean_absolute_difference_as_percent_of_the_mean_size": 17.0, "mean_absolute_difference_in_changes_between_members_as_percent_of_their_mean_size": 15.3}}}, {"quantity": "the reaction energy, in eV", "methods_and_checks": ["Plane-wave PAW DFT, with waves that fade out about a cutoff of 510 eV and end at 561, the one k-point (¼, ¼, ¼) and 0.01 eV of Gaussian smearing. A learned potential proposed each route, and r²SCAN and HSE06 each relaxed its ends and its elastic band, unless a member's note says otherwise. The other hybrids are single points on HSE06's path, and the other functionals on r²SCAN's. Each member has its own lowest route, so the partner atoms can differ, as well as what the series changes. A route has a start and an end. Each is this route's own local minimum, with the reactants or the products side by side, and their lowest form can lie well under it. Against 10 measured activation energies of H₂'s reaction with dangling bonds and of the H's loss, with zero-point terms, HSE06 was 0.35 eV off on average (16% of their size). That missed our marks, but beat predicting no change between like cases. The others' mean misses were: HISS 0.36 eV (17%), r²SCAN 0.39 eV (18%). At the Si and Ge of a channel, its barriers counted from H₂ in the gas were on average 0.33 eV too low (21%), and its energies to free an H atom 0.48 eV too high (18%). Some of the measured barriers count from H₂ dissolved in the oxide, which could move that first error by 0.1 eV (6%) either way. Those are all in Si, SiGe, SiC or SiO₂, and no other material's, passivant's or step's energy was checked."], "members": [{"member": "at a depth of 0.8 Å (O131, which was bonded to two Hf)", "note": "The two paths differ in whether Hf4–O137 changes, so some of the functionals' spread may come from that.", "HSE06": 1.97, "HISS": 2.01, "r²SCAN": 2.08}, {"member": "at a depth of 1.7 Å (O126, which was bonded to three Hf)", "HSE06": 1.91, "HISS": 1.96, "r²SCAN": 2.08}, {"member": "at a depth of 2.6 Å (O120, which was bonded to four Hf)", "HSE06": 3.0, "HISS": 3.15, "r²SCAN": 3.12}, {"member": "at a depth of 5.9 Å (O51, which was bonded to three Hf)", "note": "In HSE06 and r²SCAN the end lies under 0.03 eV below the top, and so is hardly a minimum. In r²SCAN another route's end, with the products placed otherwise, lies 0.24 eV under this one's, so the barrier from there is that much higher.", "HSE06": 3.21, "HISS": 3.36, "r²SCAN": 3.34}], "agreement": {"margin": 0.05, "all methods": {"on_each_member's_sign": {"agree": 4, "disagree": 0}, "on_each_pair's_order": {"agree": 5, "disagree": 0, "too_close_to_tell": 1}}, "HISS against HSE06": {"on_each_member's_sign": {"agree": 4, "disagree": 0}, "on_each_pair's_order": {"agree": 5, "disagree": 0, "too_close_to_tell": 1}, "mean_difference": 0.0975, "mean_absolute_difference_as_percent_of_the_mean_size": 3.9, "mean_absolute_difference_in_changes_between_members_as_percent_of_their_mean_size": 8.7}, "r²SCAN against HSE06": {"on_each_member's_sign": {"agree": 4, "disagree": 0}, "on_each_pair's_order": {"agree": 5, "disagree": 0, "too_close_to_tell": 1}, "mean_difference": 0.133, "mean_absolute_difference_as_percent_of_the_mean_size": 5.3, "mean_absolute_difference_in_changes_between_members_as_percent_of_their_mean_size": 3.9}}}]}